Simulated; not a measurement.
{"formula": "Pd5Cu2In", "space_group": "I4/mmm", "property": "Bader charges", "method": {"name": "r²SCAN, with Bader's analysis of the density", "program": "our DFT code", "known_error": "In our tests on over 100 crystals, our DFT code's and VASP's mean charges of an element differed by 0.01 e in the median, and by about 0.3 e at most, in perchlorates, where our DFT code's match a calculation with all the electrons."}, "notes": ["Sites are numbered by element in the order of the structure's list, and are given only where an element's atoms differ by 0.05 e or more.", "A Bader charge is not an oxidation state: in a salt it's usually smaller, and in an alloy it also counts how the atoms share the space.", "Our own script averages the atoms' charges, and gives any maximum of the density on a bond between two like atoms of a non-metal or metalloid to those atoms.", "Electrons between the atoms, as in an electride, count as an atom's unless the density has a maximum there."], "values": {"mean_charges_e": {"Pd": -0.25, "Cu": 0.23, "In": 0.78}, "charges_of_unlike_sites_e": {"Pd1": -0.12, "Pd2": -0.28}, "mean_basin_volumes_Å3": {"Pd": 16.0, "Cu": 11.7, "In": 14.2}}, "structure": {"cell": {"a": 5.732, "c": 7.159}, "sites": [["Pd", "2a", 0, 0, 0], ["Pd", "8f", 0.25, 0.25, 0.25], ["Cu", "4c", 0, 0.5, 0], ["In", "2b", 0, 0, 0.5]], "relaxed_in": "r²SCAN", "starting_structure": "a calculated one from the Alexandria database"}, "ground_state": {"method": "r²SCAN", "program": "our DFT code", "energy_above_hull_meV_per_atom": 59, "magnetic_order": "none"}, "run_times": {"this_property": ["Our DFT code, r²SCAN single point with Bader charges (8 atoms, 9×9×9 k-mesh): 23 s on 4 vCPUs (Intel Xeon)."]}}